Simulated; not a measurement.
{"formula": "ScHfAu6", "space_group": "Pmm2", "property": "optical response and colour of a metal", "method": {"name": "r²SCAN", "program": "dft", "known_error": "In our tests on 21 metals, its reflectance near 633 nm missed the measured one by 4 percentage points in the median, but by 19 to 28 in copper, TiN and AuAl₂, and in an earlier test by 38 in VN."}, "notes": ["The spectrum is that of independent particles, without local fields or spin–orbit coupling. The free electrons' damping isn't calculated, but taken as 0.1 eV. The transitions between bands are smeared by 0.1 eV, and their lifetimes, which would smooth peaks and dips, are left out.", "A reflectance is a flat surface's at normal incidence, and the colour is that of its mirror reflection in daylight. They and ε are means over polarisations. The film is free-standing and has that mean ε, and the sunlight is AM1.5G. The sphere is far smaller than the wavelength, and a value for a range is a mean over photon energy.", "r²SCAN puts the filled d bands of Au too high, so any transitions from them begin too low, in a true metal by some tenths of an eV.", "The lowest plasmon is taken as the first energy at which ε₁ rises through zero with an ε₂ under 2, or under 5 if that zero is sharp. The strongest peak of energy loss can lie far higher. Over 8 eV ε₁ often grazes zero, so the plasmon can be many eV wide, and another zero could have counted. Its energy hasn't been tested against measurement."], "values": {"unscreened_plasma_energy_of_free_electrons_eV": 4.39, "least_unscreened_plasma_energy_over_polarisations_eV": 3.94, "polarisation_of_plasmon_and_onset": "along b", "lowest_plasmon_eV": 11.56, "interband_onset_eV": null, "reflectance_percent": {"450 nm": 42, "550 nm": 51, "633 nm": 54, "650 nm": 54}, "permittivity_at_633_nm": {"ε1": 0.02, "ε2": 15}, "interband_ε2": {"0.5 eV": 85, "0.75 eV": 39, "1 eV": 26, "1.25 eV": 21, "1.5 eV": 19, "2 eV": 14, "3 eV": 10, "5 eV": 11}, "colour_CIELAB": {"L*": 76, "a*": -1, "b*": 8, "C*": 8}, "sunlight_absorbed_by_an_opaque_piece_percent": 42, "daylight_through_a_10_nm_film_percent": 30, "width_of_hyperbolic_range_eV": 0.0, "absorption_of_a_small_sphere_in_water_um2_per_um3": {"400 to 700 nm": 19, "700 to 1350 nm": 6.0}, "mean_interband_ε2_from_800_to_2500_nm": 33}, "structure": {"cell": {"a": 4.842, "b": 5.98, "c": 4.96}, "sites": [["Sc", "1a", 0, 0, 0], ["Hf", "1d", 0.5, 0.5, 0.3115], ["Au", "1b", 0, 0.5, 0.0016], ["Au", "1c", 0.5, 0, 0.3127], ["Au", "2g", 0, 0.2537, 0.4938], ["Au", "2h", 0.5, 0.2488, 0.8171]], "relaxed_in": "r²SCAN", "starting_structure": "a calculated one from the Open Quantum Materials Database"}, "ground_state": {"method": "r²SCAN", "program": "dft", "energy_above_hull_meV_per_atom": 4, "magnetic_order": "none"}, "notes_on_the_results": {"notes": ["The free electrons' plasma energy is 4.39 eV (4.1 along a, 5.0 along b and 3.9 along c). The plasmon is given for light polarised along b, where the crystal conducts best. That polarisation's ε₁ first rises through zero at 2.83 eV, but with an ε₂ of 7.6 that is too damped to count as a plasmon. The lowest zero that is sharp, or has little loss, is the plasmon at 11.56 eV.", "Up to 8 eV, the mean ε₂ of the transitions between bands has a local peak of 13 at 4.1 eV. For light polarised along b, the ε₂ of the transitions between bands is already over 1 at 0.3 eV, the lowest energy that is looked at, so no onset is given. A clear window, in which it stays under 1 just above the plasmon, is looked for only where the plasmon lies under 5 eV.", "At 633 nm, by axis, ε is 2.9 + 13i along a, −9.9 + 10i along b and 7.0 + 21i along c. Depending on the polarisation, it reflects 44% along a, 67% along b and 50% along c, a contrast of 24 points by the unrounded values.", "The absorption of a small sphere of it in water has no strong, clear peak between 0.5 and 5 eV, but rises to 48 μm² per μm³ by 5 eV. The sphere's plasmon needs ε₁ near −3.5 and a small ε₂.", "From 1.01 eV to 2.82 eV, ε₁ is negative for one polarisation and positive for another, and that is the widest of several such stretches. But to count as hyperbolic it has to be larger in size than ε₂ in both, and no such range is 0.05 eV wide. Within that stretch it comes nearest at 1.80 eV, where ε is 2.2 + 13i along a, −14 + 13i along b and 7.6 + 19i along c."]}, "run_times": {"this_property": ["r²SCAN single point with independent-particle optics (8 atoms, 420 k-points, 210-point k-mesh for the optics, 130 bands, k·p interpolation between the k-points): 1.8 min on 4 vCPUs (AMD EPYC)."]}}